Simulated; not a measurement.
{"formula": "LaRuPN", "space_group": "P4/nmm", "property": "electric field gradients and quadrupole couplings", "method": {"name": "r²SCAN", "program": "dft", "known_error": "In our tests on 74 crystals, 83 quadrupole couplings of various elements lay typically 10% from the measured ones, and within 25% four times in five, though small ones can be far off."}, "notes": ["The gradients are for atoms at rest. Vzz is the tensor's principal value of largest size. A coupling is the size of eQVzz/h, for the isotope's tabulated quadrupole moment Q (Stone, IAEA, INDC(NDS)-0833, 2021)."], "caution": "Some of these results are doubtful; see the notes after them.", "structure": {"origin_choice": 2, "cell": {"a": 3.987, "c": 8.011}, "sites": [["La", "2c", 0.25, 0.25, 0.3332], ["Ru", "2a", 0.75, 0.25, 0], ["P", "2c", 0.25, 0.25, 0.8528], ["N", "2c", 0.25, 0.25, 0.6406]], "relaxed_in": "r²SCAN", "starting_structure": "a calculated one from the Alexandria database"}, "values": {"sites": {"La": {"Vzz_1e21_V_per_m2": -15.1, "asymmetry": 0.0, "isotope": "139La", "quadrupole_coupling_size_MHz": 75.4, "highest_NQR_line_MHz": 16.2}, "Ru": {"Vzz_1e21_V_per_m2": 3.53, "asymmetry": 0.0, "isotope": "101Ru", "quadrupole_coupling_size_MHz": 39.3, "highest_NQR_line_MHz": 11.8}, "P": {"Vzz_1e21_V_per_m2": 2.24, "asymmetry": 0.0}, "N": {"Vzz_1e21_V_per_m2": 1.05, "asymmetry": 0.0, "Vzz_axis": "along c (towards a neighbouring P)", "isotope": "14N", "quadrupole_coupling_size_MHz": 0.518, "highest_NQR_line_MHz": 0.388}}}, "ground_state": {"method": "r²SCAN", "program": "dft", "energy_above_hull_meV_per_atom": 0, "magnetic_order": "none"}, "notes_on_the_results": {"notes": ["By Löwdin's projections, N's p orbital along the axis of Vzz holds 1.33 electrons, and the two across it 1.45 each on average. These counts move charge from anions to cations, so they compare only between sites with like neighbours, and to about 0.03 electron. In our tests an imbalance of under 0.2 electron followed the gradient poorly.", "At La, Ru and P, a coarser mesh of k-points may change the gradient by up to a quarter, or by 0.04 × 10²¹ V/m² where it is small."]}, "run_times": {"this_property": ["r²SCAN single point with electric field gradients (8 atoms, 3,150 k-points): 13 s on 16 vCPUs (AMD EPYC).", "r²SCAN single point with electric field gradients (8 atoms, 1,440 k-points): 20 s on 4 vCPUs (AMD EPYC).", "r²SCAN single point (8 atoms, 648 k-points): 18 s on 4 vCPUs (AMD EPYC).", "Together these used 6.0 vCPU-minutes."]}}